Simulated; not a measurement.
{"formula": "Ag6TeF12", "space_group": "R-3", "property": "magnetic ground state among collinear orders", "method": {"name": "r²SCAN", "program": "dft", "known_error": "On oxides and halides that come out as metals without a U in our tests, it told rightly whether a magnet has a net moment or is an antiferromagnet in 25 of 44, and gave moments to 32 of 38 that have no magnetic order. Its competing phases and elements may have used any of our builds. Put on one zero, their energies agreed within 0.13 meV per atom in nine of ten, but about one magnetic run in fifty ended in another state."}, "notes": ["The moments are spins alone, and a site's is that within a sphere whose radius is about 0.4 of its atom's shortest bond.", "A label such as F1 counts that element's sites, in the structure's order.", "The values with spin–orbit coupling rest on a further run, with no atom moved and the spins started along c. All the others leave it out.", "Without a U, r²SCAN can turn an insulating oxide or halide with moments into a metal.", "r²SCAN can give a metal moments that are too large, or that the real one lacks, and can choose the wrong order."], "caution": "Some of these results are doubtful; see the notes after them.", "structure": {"cell": {"a": 10.251, "c": 9.715}, "sites": [["Ag", "18f", 0.036, 0.246, 0.643], ["Te", "3a", 0, 0, 0], ["F", "18f", 0.0154, 0.231, 0.399], ["F", "18f", 0.0511, 0.185, 0.8796]], "relaxed_in": "r²SCAN", "starting_structure": "a calculated one from the Alexandria database"}, "values": {"magnetic_order": "ferromagnetic", "kind_of_order_is_decided_in_this_method": true, "net_moment_μB_per_formula_unit": 2.0, "magnetisation_T": 0.079, "site_moments_μB": {"Ag": 0.21, "F1": 0.09}, "spin_polarisation_at_fermi_level_percent": -99, "whole_band_gap_of_the_insulating_spin_eV": 2.62, "with_spin_orbit": {"sizes_of_spin_moments_μB": {"Ag": 0.2}, "net_spin_moment_μB_per_formula_unit": 1.93}, "without_it_on_the_same_k_points": {"sizes_of_spin_moments_μB": {"Ag": 0.21}, "net_spin_moment_μB_per_formula_unit": 2.0}, "list_of_orders": [{"order": "parallel spins", "energy_meV_per_magnetic_atom": 0}, {"order": "spins opposed in 2/3 of the Ag–Ag pairs at 3.65 Å", "energy_meV_per_magnetic_atom": 7.6}, {"order": "no moments", "energy_meV_per_magnetic_atom": 17.6}]}, "ground_state": {"method": "r²SCAN", "program": "dft", "energy_above_hull_meV_per_atom": 73}, "notes_on_the_results": {"notes": ["By their coarse meshes of k-points, the list's energies can be several meV off.", "The polarisation is averaged over about 0.1 eV, and is negative since it favours the minority spin.", "This is the lowest state found from seven collinear starts. The list's distances and energies, per Ag, are from rougher runs with fewer k-points, on the structure relaxed from parallel spins. With the full k-points, and relaxed only where that promised a gain, the best other state lies 7.3 meV per Ag higher.", "The ground state's Fermi level lies about 0.3 eV below a gap of about 2.2 eV, with 2 holes between them for every 19 atoms. It is a half-metal, with its gap in the majority spin."]}}